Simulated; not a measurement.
{"title": "the first reaction of F• near the Sn–Si back bond of (*Si)SnF₃, on Si(100)-(2×1), with one F on each dimer atom (after 2 F₂)", "sort": "an etchant's first reaction at a bond", "process": "chemical etching, by neutral molecules or atoms in a vacuum, with no ions, light or solvent", "equation": "the surface + F(g) → F (on the site's own Sn49), with the surface's Si42–Si50 parted, and Si50–F81 formed, and Sn49–F81 parted", "notation": "A star marks an atom that is bound to the rest of the solid, a dot a dangling bond, and (g) one molecule or atom in the gas.", "surface": "Si(100)-(2×1), with one F on each dimer atom. Sn took the place of the reacting Si atom. The surface had already been through (*Si)₂(*SiF)SnF + F₂(g) → (*Si)₂SnF₂ + *SiF₂. Then came (*Si)₂SnF₂ + F₂(g) → (*Si)SnF₃ + *SiF. Each earlier step gave the lowest such product that a search found, whatever its barrier.", "molecules": ["F, fluorine atom"], "method": {"slab": "The slab was cut from the bulk crystal, with 7 atomic layers and an H-capped back. The lowest 2 layers and their H are held. For this record DFT relaxed all but the 32 held atoms of the slab's 84 (SnSi₅₅H₁₆F₁₂), in a periodic cell of 10.87 by 10.87 Å at 90° (1.18 nm²) that is 25 Å high.", "dft": "Plane-wave PAW DFT, with a cutoff of 570 eV (around which the plane waves fade out), a 2×2 mesh of k-points shifted from Γ by 0.5 and 0.5 of a step, Gaussian smearing of 0.01 eV and a dipole correction. Each gas is one molecule in a box, at the same cutoff. Structures were converged on r²SCAN+rVV10's own forces, to 0.03 eV/Å unless a doubt says otherwise, by our optimiser, in which a learned potential only chooses the next point. Each energy is then a single point with a search for lower electronic states, magnetic ones included. The values in HSE06-D3(BJ), rev-vdW-DF2 and RPBE are such single points on r²SCAN+rVV10's structures, and not those methods' own minima or saddles. RPBE has no dispersion term, so can put a state that dispersion binds, as it does a large adsorbed molecule, far too high.", "search": "Paths were searched with the potential PET-MAD (PET-MAD-S 1.6, learned from r²SCAN without spin), with D3(BJ) added. From 2 choices of reacting atoms it relaxed 110 poses with the bonds half made, tried to climb from 7 of them to saddles, and drove the bonds from 10 other starts, and found 12 paths, repeats included. The choices were of these sorts: at the reacting atom; at its neighbour. One of the lowest paths was then tried in DFT. A lower path, or another reaction altogether, may exist. Any barrier between the gas and the path's start wasn't searched for in DFT. Beside those counts, a second search from 22 new starts, with another learned potential, offered DFT no further path. Paths that begin after some other reaction were refused. That was so for 1 of the first search's tries, so another reaction may come first.", "zero_point_terms": "They are harmonic, from the vibrations of 9 atoms at and around the reacting bonds, with all the others held.", "warnings": "The optimiser's points go through the program's interface for dynamics, which can warn of a trajectory's energy whenever the search jumps to an unrelated structure. A real change of electronic state at a given structure shows against its single point, and is then listed as a doubt."}, "known_errors": ["For five abstractions of H from silanes and germane by H or Br atoms in the gas, whose measured activation energies are 0.03 to 0.22 eV, r²SCAN+rVV10 and HSE06-D3(BJ) gave no barrier, and CCSD(T) on r²SCAN+rVV10's paths was 67% too low, so all missed our mark. The highest step of one atom's removal didn't predict the measured activation energies of eight whole etches of Si and SiO₂, and missed our mark. Three of those, all by halogens or their atoms, had a stage for which no path to a stable product was found, and the other five were off by 0.8 eV on average (about 80%).", "In a random 44 steps with a whole barrier, a harder search from another seed moved that by a mean 0.04 eV (3%), and lowered no highest saddle by over 0.05 eV, but in two it found only a barrier 0.3 or 0.5 eV (5 or 48%) higher. Of eight with a partial or stray path, it lowered one by 1.05 eV (75% of those barriers' mean). Of 11 with no barrier, it gave a saddle in one. ", "Energies are electronic ones, extrapolated to no smearing, with no zero-point, thermal or entropy terms and no spin–orbit coupling. They hold for this slab and coverage, and the slab's size wasn't varied for this case.", "A surface that earlier steps prepared may not be in its lowest form. ", "Only this bond was searched, so the etchant may react more easily at another. "], "doubts": ["Semilocal DFT spreads an unpaired electron too widely, which usually lowers a radical's barriers, and can remove them.", "Some of these results are doubtful; see the notes after them."], "reacting_bonds": {"mechanism_searched": "A search for the cleavage of just this bond found no path from the whole etchant and surface. So this one asked only for the radical's binding to either of its atoms, and the equation tells what followed.", "how_the_search_began": "at the reacting atom", "bonds_to_form": ["Sn49–F85"]}, "outcome": "No barrier was found along this path. DFT followed it downhill to the reacted state. It starts 0.12 eV below the reactants apart, with the gas's nearest atom 2.9 Å from one of the surface's.", "values": [{"quantity": "barrier from the path's start to its end", "definition": "No saddle was found, in r²SCAN+rVV10. The other methods didn't test that.", "eV": {"r²SCAN+rVV10": 0.0}}, {"quantity": "reaction energy", "definition": "The energy of the path's end less that of the reactants apart. It's negative where the step releases energy. The product is the minimum in which this path ends, and may not be the lowest.", "eV": {"r²SCAN+rVV10": -3.7, "HSE06-D3(BJ)": -3.39, "rev-vdW-DF2": -3.8, "RPBE": -3.28}, "agreement": "The slab's 3 methods with dispersion agree on the sign, and span 0.41 eV, or 11% of r²SCAN+rVV10's value. RPBE, without dispersion, has the same sign as r²SCAN+rVV10.", "zero_point_term_to_add_eV": {"r²SCAN+rVV10": 0.05}}], "notes": ["HSE06-D3(BJ)'s values are less sure, since the program warned of the path's end (dispersion reference change)."], "states": {"about": "All of these are r²SCAN+rVV10's, unless a key names another method. An atom's number is its place in the cell, and a bonded neighbour is any atom within about 1.3 times the sum of the covalent radii, which at a saddle can be a mere contact. Energies count from the surface before the step, with any arriving gas far away. Bader's charges are left out where their basins were doubtful, and on a slab with covalent bonds between like atoms, where their signs can mislead. Löwdin's are on another scale, and are too positive by the electrons that their orbitals miss, as their mean shows. Atoms' moments are Hirshfeld's. A slab's gap and edges are those of the whole thin slab at its k-points, surface states and underside included, so they aren't the material's own. Those points omit Γ, so they can overstate even the slab's gap, and serve only to compare states. The dipole is the whole cell's, and is positive where its positive end is on top.", "in_order": [{"state": "the surface before the step", "is": "a minimum", "bonded_neighbours_Å": {"Sn49": "F81 1.89, F73 1.95, F83 1.96, F84 2.42, Si41 2.57"}, "loewdin_charges_e": {"Sn49": 1.66, "mean of all atoms": 0.04}, "gap_eV": {"r²SCAN+rVV10": 1.62, "HSE06-D3(BJ)": 2.08}, "band_edges_from_the_vacuum_eV": {"r²SCAN+rVV10": {"highest_filled": -7.14, "lowest_empty": -5.52}, "HSE06-D3(BJ)": {"highest_filled": -7.53, "lowest_empty": -5.45}}, "dipole_e_Å": -1.25}, {"state": "the arriving gas", "is": "an atom of F", "bonded_neighbours_Å": {"F85": "none"}, "loewdin_charges_e": {"F85": 0.0, "mean of all atoms": 0.0}, "moments_muB": {"molecule": 1.0, "F85": 1.0}}, {"state": "the path's start", "is": "no minimum, but the point from which DFT's free relaxation began, as the potential's search placed it", "energy_eV": -0.12, "lengths_Å": {"Sn49–F85": 3.85}}, {"state": "the path's end", "is": "a minimum", "energy_eV": -3.7, "lengths_Å": {"Sn49–F85": 1.89}, "bonded_neighbours_Å": {"Sn49": "F85 1.89, F73 1.95, F83 1.97, F84 2.37, F81 2.58, Si41 2.59", "F85": "Sn49 1.89"}, "loewdin_charges_e": {"Sn49": 1.67, "F85": -0.49, "mean of all atoms": 0.04}, "moments_muB": {"cell": 1.0, "Si42": 0.4}, "gap_eV": {"r²SCAN+rVV10": 0.81, "HSE06-D3(BJ)": 1.12}, "dipole_e_Å": -1.3, "other_bonds_since_the_reactants": "Si50–F81 formed, and Si42–Si50 and Sn49–F81 parted"}]}, "structures": {"about": "Positions in Å of the reacting groups and the atoms that hold them, with the vacuum along +z. The minima and saddles are r²SCAN+rVV10's. The slab is periodic in its plane, so two bonded atoms may be printed a cell apart.", "the path's start": "Si41 4.26 6.94 13.67; Sn49 2.84 6.57 15.79; F73 2.57 8.46 16.12; F81 3.02 5.71 17.45; F83 0.95 6.26 15.37; F84 2.59 4.45 14.62; F85 1.24 7.14 19.24", "the path's end": "Si41 4.32 7.01 13.76; Sn49 2.80 6.47 15.78; F73 2.73 8.35 16.27; F81 5.25 6.43 16.60; F83 0.92 6.38 15.20; F84 2.50 4.41 14.66; F85 2.61 5.51 17.39"}, "notes_on_the_results": {"doubts": ["By the path's end, Si42–Si50 parted too. The search didn't ask for that, and the energies include it."]}, "run_times": ["r²SCAN+rVV10 relaxation, with the learned potential PET-MAD choosing the steps, 13 runs (80 to 85 atoms): 42 to 2,213 s each on 16 vCPUs (AMD EPYC, Intel Xeon).", "r²SCAN+rVV10 single point, with a search for lower electronic states, 15 runs (80 to 85 atoms): 54 to 673 s each on 16 vCPUs (AMD EPYC, Intel Xeon, Intel Xeon 6975P-C).", "search for the lowest product with the learned potential PET-MAD and D3(BJ), 3 runs (82 to 85 atoms): 97 to 232 s each on 16 vCPUs (AMD EPYC, Intel Xeon).", "r²SCAN+rVV10 relaxation of a molecule in the DFT code, with the learned potential PET-MAD choosing the steps, 4 runs (1 to 5 atoms): 16 to 80 s each on 8 vCPUs (AMD EPYC, Intel Xeon).", "r²SCAN+rVV10 single point of a molecule in the DFT code, with a search for lower electronic states, 4 runs (1 to 5 atoms): 18 to 75 s each on 8 vCPUs (AMD EPYC, Intel Xeon).", "relaxations with the learned potential PET-MAD and D3(BJ) (84 atoms): 243 s on 8 vCPUs (AMD EPYC).", "search for the step's paths with the learned potential PET-MAD and D3(BJ), 2 runs (85 atoms): 1,688 to 1,858 s each on 16 vCPUs (AMD EPYC).", "starts for a second search with the learned potential PET-MAD and D3(BJ), 2 runs (85 atoms): 175 to 338 s each on 8 vCPUs (AMD EPYC).", "searches for saddles and their ends with a learned potential, and not DFT, 2 runs (85 atoms): 43 to 50 s each on one shared H100.", "r²SCAN+rVV10 search for saddles and their ends in the DFT code, with the learned potential PET-MAD choosing the steps, 2 runs (85 atoms): 2,608 to 3,676 s each on 16 vCPUs (Intel Xeon).", "first guesses at the step's saddles with the learned potential PET-MAD and D3(BJ) (85 atoms): 268 s on 16 vCPUs (AMD EPYC).", "relaxations with a learned potential, and not DFT (80 atoms): 10 s on one shared H100.", "checks of the proposed structures with the learned potential PET-MAD and D3(BJ) (85 atoms): 49 s on 8 vCPUs (AMD EPYC).", "rev-vdW-DF2 single point of a molecule in the DFT code, with a search for lower electronic states, 2 runs (1 to 5 atoms): 17 to 22 s each on 8 vCPUs (AMD EPYC, AMD EPYC 9755).", "RPBE single point of a molecule in the DFT code, with a search for lower electronic states, 2 runs (1 to 5 atoms): 8 to 19 s each on 8 vCPUs (AMD EPYC, Intel Xeon).", "HSE06-D3(BJ) single point of a molecule in the DFT code, with a search for lower electronic states, 2 runs (1 to 5 atoms): 10 to 32 s each on 8 vCPUs (AMD EPYC, AMD EPYC 9755).", "rev-vdW-DF2 single point, with a search for lower electronic states, 3 runs (80 to 85 atoms): 93 to 112 s each on 16 vCPUs (AMD EPYC, Intel Xeon, Intel Xeon 6975P-C).", "RPBE single point, with a search for lower electronic states, 3 runs (80 to 85 atoms): 53 to 429 s each on 16 vCPUs (AMD EPYC, Intel Xeon).", "HSE06-D3(BJ) single point, with a search for lower electronic states, 3 runs (80 to 85 atoms): 15 to 25 s each on one H100.", "r²SCAN+rVV10 force constants by finite differences in the DFT code, 4 runs (80 to 85 atoms): 853 to 2,012 s each on 16 vCPUs (AMD EPYC 9755, Intel Xeon 6975P-C).", "r²SCAN+rVV10 force constants by finite differences in the DFT code, 2 runs (1 to 5 atoms): 24 to 169 s each on 8 vCPUs (AMD EPYC, AMD EPYC 9755).", "search for open lines to the bond with the learned potential PET-MAD and D3(BJ) (85 atoms): 673 s on 16 vCPUs (AMD EPYC).", "r²SCAN+rVV10 search for a direct attack in the DFT code, with the learned potential PET-MAD choosing the steps, 5 runs (85 atoms): 2,106 to 5,139 s each on 16 vCPUs (AMD EPYC, Intel Xeon)."]}